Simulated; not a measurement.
{"formula": "TlScF4", "space_group": "C2/c", "property": "orbital make-up of the electronic states", "method": {"name": "r²SCAN, with Löwdin's projections of the states", "program": "our DFT code", "known_error": "In our tests on 61 crystals, our DFT code and VASP agreed within 0.05 eV on a centre and 1 point on a share nine times in ten, but another choice of orbitals often changes a share by 10 to 60% of itself, and typically moves a centre by 0.1 eV, or by 0.3 for an early metal's d and 0.7 for a metal's p."}, "notes": ["Our DFT code projects the states on free atoms' orbitals, made orthogonal by Löwdin's method, and our own script averages over energy, so counts and shares are approximate.", "A shell's centre is the mean energy of the middle 80% of its filled states, over all its element's atoms, and its marks are the means around their 10% and 90% points. Its count includes its share of the bonds, so a formally empty shell has one too.", "What a shell has below the lowest energy that is counted, as in the 2s bands of N, O and F, is left out, so its count can be short.", "Energies are from the valence-band top, and states are counted down to −12 eV, or −17 for Tl 6s. A shell may have gaps between its marks, so its centre is a mean and needn't be a level. Weight in a distant band can pull a mark far out, and the centre too.", "The shares of the highest filled and the lowest empty state are means over any states that are degenerate with them. Those within 0.3 eV can differ, since a flatter band nearby can outweigh that state.", "The rest of the states lies in shells that aren't named, such as most elements' outer s, or in no orbital, as between the atoms. Most metals' empty p shells aren't projected on, so their neighbours' counts and shares take in part of that weight.", "The d shell of Sc is wide enough to take in part of the neighbours' states, so its weight in the filled states can be too high.", "These states are calculated without spin–orbit coupling, which would split Tl 6p.", "The remaining notes are on the crystal's structure and ground state.", "The gap of a halide in r²SCAN is typically 25 to 35% too narrow, by our tests.", "With spin–orbit coupling a gap in r²SCAN is usually too narrow, so it needn't be nearer the real one than the gap without."], "values": {"filled_shells": {"Tl 6s": {"electrons_per_atom": 1.8, "centre_eV": -1.85, "lower_mark_eV": -4.6, "upper_mark_eV": -0.2}, "Tl 6p": {"electrons_per_atom": 0.4, "centre_eV": -2.9, "lower_mark_eV": -4.4, "upper_mark_eV": -0.7}, "Sc 3d": {"electrons_per_atom": 1.0, "centre_eV": -3.98, "lower_mark_eV": -4.9, "upper_mark_eV": -2.6}, "F 2p": {"electrons_per_atom": 5.6, "centre_eV": -3.16, "lower_mark_eV": -4.5, "upper_mark_eV": -2.1}}, "shares_within_0.3_eV_of_the_valence_band_top_percent": {"Tl 6s": 66, "F 2p": 29, "Tl 6p": 2, "Sc 3d": 1, "the rest": 1}, "shares_within_0.3_eV_of_the_conduction_band_bottom_percent": {"Sc 3d": 55, "Tl 6p": 36, "F 2p": 3, "the rest": 5}, "shares_of_the_highest_filled_state_percent": {"Tl 6s": 70, "F 2p": 27, "Tl 6p": 2, "the rest": 1}, "shares_of_the_lowest_empty_state_percent": {"Tl 6p": 76, "Sc 3d": 8, "F 2p": 4, "Tl 6s": 1, "the rest": 11}}, "structure": {"cell": {"a": 13.614, "b": 5.314, "c": 5.691, "beta": 107.24}, "sites": [["Tl", "4e", 0, 0.2343, 0.25], ["Sc", "4c", 0.25, 0.25, 0], ["F", "8f", 0.1076, 0.3761, 0.9308], ["F", "8f", 0.2093, 0.0472, 0.6802]], "relaxed_in": "r²SCAN", "starting_structure": "a calculated one from the Alexandria database"}, "ground_state": {"method": "r²SCAN", "program": "our DFT code", "energy_above_hull_meV_per_atom": 0, "magnetic_order": "none"}, "run_times": {"this_property": ["Our DFT code, r²SCAN single point with density of states (12 atoms, 5×5×5 k-mesh, 1,210-point k-mesh for the density of states): 14 s on 16 vCPUs (AMD EPYC)."]}}